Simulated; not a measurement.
{"formula": "Ni7Cu", "space_group": "Fm-3m", "property": "electric field gradients and quadrupole couplings", "method": {"name": "r²SCAN", "program": "our DFT code", "known_error": "In our tests on 74 crystals, none a known magnet or with a U, 83 quadrupole couplings lay typically 10% from the measured ones, but small ones can be far off, and in four salts with nearly degenerate d orbitals Fe's Mössbauer splittings were mostly 1.6 to 3 times too large."}, "notes": ["The gradients are for atoms at rest. Vzz is the tensor's principal value of largest size. A coupling is the size of eQVzz/h, for the isotope's tabulated quadrupole moment Q (Stone, IAEA, INDC(NDS)-0833, 2021). A site's number counts its element's sites in the structure's order.", "The gradients are those of the magnetic state, whose order, uneven filling of the orbitals or slight distortion can give a site a gradient or an asymmetry that the structure's symmetry forbids. Where it makes a site's atoms differ, the largest is given. An NQR line leaves out the hyperfine field of that order, which would split it.", "The remaining notes are on the crystal's structure and ground state.", "r²SCAN can give a metal moments that are too large, or that the real one lacks, and can choose the wrong order."], "caution": "Some of these results are doubtful; see the notes after them.", "values": {"sites": {"Ni1": {"Vzz_1e21_V_per_m2": 0.0}, "Ni2": {"Vzz_1e21_V_per_m2": -2.67, "asymmetry": 0.14, "Vzz_axis": "along ⟨110⟩ (towards a neighbouring Cu)", "isotope": "61Ni", "quadrupole_coupling_size_MHz": 10.4, "highest_NQR_line_MHz": 5.24}, "Cu": {"Vzz_1e21_V_per_m2": 0.0}}}, "structure": {"cell": {"a": 6.974}, "sites": [["Ni", "4a", 0, 0, 0], ["Ni", "24d", 0, 0.25, 0.25], ["Cu", "4b", 0.5, 0.5, 0.5]], "relaxed_in": "r²SCAN", "starting_structure": "a calculated one from the Alexandria database"}, "ground_state": {"method": "r²SCAN", "program": "our DFT code", "energy_above_hull_meV_per_atom": 28, "magnetic_order": "ferromagnetic"}, "notes_on_the_results": {"notes": ["By Löwdin's projections, Ni2's d orbitals hold 8.83 electrons, and dxy + dx²−y² − (dxz + dyz)/2 − dz² is −0.10, with z along the axis of Vzz. These counts move charge from anions to cations, so they compare only between sites with like neighbours, and to about 0.03 electron. A positive imbalance makes Vzz more positive, but uneven p orbitals, which aren't counted, often outweigh it.", "The gradient at Ni2 is less sure than the known error says. In our repeats of gradients over 0.3 × 10²¹ V/m² that passed our other checks, our DFT code's and VASP's sizes differed by over a quarter at 17 of 48 sites of Ni and 12 of 44 of Ir, against 4% of all others."]}, "run_times": {"this_property": ["Our DFT code, r²SCAN single point with electric field gradients (8 atoms, 17×17×17 k-mesh, spin-polarised): 31 s on 16 vCPUs (AMD EPYC).", "Our DFT code, r²SCAN single point with electric field gradients (8 atoms, 13×13×13 k-mesh, spin-polarised): 49 s on 4 vCPUs (AMD EPYC).", "Our DFT code, r²SCAN single point (8 atoms, 1,024 k-points, spin-polarised): 28 s on 4 vCPUs (AMD EPYC).", "Together these used 13 vCPU-minutes."]}}